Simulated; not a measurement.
{"formula": "Hf5NbN6", "space_group": "C2/m", "property": "electric field gradients and quadrupole couplings", "method": {"name": "r²SCAN", "program": "dft", "known_error": "In our tests on 74 crystals, 83 quadrupole couplings of various elements lay typically 10% from the measured ones, and within 25% four times in five, though small ones can be far off."}, "notes": ["The gradients are for atoms at rest. Vzz is the tensor's principal value of largest size. A coupling is the size of eQVzz/h, for the isotope's tabulated quadrupole moment Q (Stone, IAEA, INDC(NDS)-0833, 2021). A site's number counts its element's sites in the structure's order.", "Spin–orbit coupling is left out, which can move the gradients at and beside Hf. In our tests it moved some heavy elements' by next to nothing, and Bi's in Bi₂Se₃ by over half."], "caution": "Some of these results are doubtful; see the notes after them.", "structure": {"cell": {"a": 5.534, "b": 9.577, "c": 5.505, "beta": 109.23}, "sites": [["Hf", "2a", 0, 0, 0], ["Hf", "4g", 0, 0.3389, 0], ["Hf", "4h", 0, 0.166, 0.5], ["Nb", "2d", 0, 0.5, 0.5], ["N", "4i", 0.2411, 0, 0.7525], ["N", "8j", 0.2429, 0.1721, 0.244]], "relaxed_in": "r²SCAN", "starting_structure": "a calculated one from the Alexandria database"}, "values": {"sites": {"Hf1": {"Vzz_1e21_V_per_m2": -8.86, "asymmetry": 0.33, "isotope": "177Hf", "quadrupole_coupling_size_MHz": 722, "highest_NQR_line_MHz": 153}, "Hf2": {"Vzz_1e21_V_per_m2": 3.49, "asymmetry": 0.06, "isotope": "177Hf", "quadrupole_coupling_size_MHz": 284, "highest_NQR_line_MHz": 60.9}, "Hf3": {"Vzz_1e21_V_per_m2": -1.92, "asymmetry": 0.25, "isotope": "177Hf", "quadrupole_coupling_size_MHz": 157, "highest_NQR_line_MHz": 33.4}, "Nb": {"Vzz_1e21_V_per_m2": -0.95, "asymmetry": 0.27, "Vzz_axis": "towards a neighbouring N", "isotope": "93Nb", "quadrupole_coupling_size_MHz": 7.36, "highest_NQR_line_MHz": 1.22}, "N1": {"Vzz_1e21_V_per_m2": 0.89, "asymmetry": 0.53, "isotope": "14N", "quadrupole_coupling_size_MHz": 0.44, "highest_NQR_line_MHz": 0.388}, "N2": {"Vzz_1e21_V_per_m2": 0.98, "asymmetry": 0.29, "isotope": "14N", "quadrupole_coupling_size_MHz": 0.484, "highest_NQR_line_MHz": 0.398}}}, "ground_state": {"method": "r²SCAN", "program": "dft", "energy_above_hull_meV_per_atom": 43, "magnetic_order": "none"}, "notes_on_the_results": {"notes": ["At Nb, a coarser mesh of k-points changes the gradient by 6%.", "By Löwdin's projections, Nb's d orbitals hold 4.13 electrons, and dxy + dx²−y² − (dxz + dyz)/2 − dz² is −0.01, with z along the axis of Vzz. These counts move charge from anions to cations, so they compare only between sites with like neighbours, and to about 0.03 electron. A positive imbalance makes Vzz more positive, but uneven p orbitals, which aren't counted, often outweigh it.", "At Hf1, Hf2, Hf3, N1 and N2, a coarser mesh of k-points may change the gradient by up to a quarter, or by 0.04 × 10²¹ V/m² where it is small."]}, "run_times": {"this_property": ["r²SCAN single point with electric field gradients, 2 runs (12 atoms): 18 s (9×9×9 k-mesh) and 34 s (1,584 k-points) on 16 vCPUs (AMD EPYC).", "r²SCAN single point (12 atoms, 9×9×9 k-mesh): 28 s on 16 vCPUs (AMD EPYC).", "Together these used 21 vCPU-minutes."]}}